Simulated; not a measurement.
{"formula": "ZrMo2O8", "space_group": "P-3m1", "property": "vacancy", "of": {"defect": "Mo vacancy", "charge": 0}, "method": {"name": "r²SCAN+rVV10 supercell, relaxed in a fixed cell", "program": "dft", "known_error": "In 25 pure metals the vacancy's energy was 0.3 eV from the measured one on average and up to 1.1 eV off, and five vacancies other than O's in compounds with a gap were 0.2 to 1.1 eV too low; no alloy or metallic compound was checked, and of magnetic compounds only two oxides, whose O vacancies were 0.3 and 0.9 eV too high."}, "notes": ["It is in a supercell of 66 atoms that repeats every 10.3 Å.", "In the compound the chemical potential of Mo is at most its element's, and wherever it is lower, the vacancy costs less by as much.", "Only the neutral defect was calculated, though in a crystal with a gap a charged one may cost less.", "The remaining notes are on the crystal's structure and ground state.", "In a wide-gap oxide of Ti, V, Nb, Ta, Mo or W, the gap in r²SCAN+rVV10 is typically 0 to 15% below the measured edge of absorption, by our tests."], "caution": "Some of these results are doubtful; see the notes after them.", "structure": {"cell": {"a": 5.922, "c": 5.526}, "sites": [["Zr", "1a", 0, 0, 0], ["Mo", "2d", "1/3", "2/3", 0.3111], ["O", "2d", "1/3", "2/3", 0.6188], ["O", "6i", 0.1677, 0.8323, 0.2109]], "relaxed_in": "r²SCAN+rVV10", "starting_structure": "a calculated one from the Materials Project"}, "values": {"formation_energy_with_its_atom_put_in_its_element_eV": 11.85, "the_same_with_no_atom_moved_eV": 18.15, "element_as": "bcc Mo (space group Im-3m)", "change_of_net_moment_muB": 0.0}, "ground_state": {"method": "r²SCAN+rVV10", "program": "dft", "energy_above_hull_meV_per_atom": 33, "magnetic_order": "none"}, "notes_on_the_results": {"notes": ["Those differ slightly, which adds to the error of any difference between the runs, and can by itself fail a check.", "Relaxing moves the nearest atoms: 4 O by between 0.29 Å inwards and 0.83 Å outwards. That counts only the distance from the site, and the whole move is up to 2.98 Å. The distances that shorten by 0.4 Å or more, to under 3.6 Å, are 1 O–Zr from 4.84 to 2.15 Å, 1 O–O from 2.94 to 1.30 Å, 1 O–O from 2.82 to 1.32 Å, 1 Mo–O from 3.44 to 2.82 Å, 1 O–Zr from 4.02 to 3.58 Å, 2 O–Zr from 4.66 to 3.59 Å and 21 more, which may include new bonds.", "Some of its spins oppose each other, with up to 0.3 μB on one atom. The crystal's gap in r²SCAN+rVV10 is 3.61 eV, and the vacancy leaves 3.0 electrons in it, about 0.7 eV above the valence band, and 1.0 electrons in it, about 1.1 eV above the valence band, and 1.0 electrons in it, about 1.7 eV above the valence band, and 1.0 electrons in it, about 2.2 eV above the valence band, and 2.0 empty states in it, about 3.1 eV above the valence band.", "The vacancy is set against the supercell relaxed without it, which lies 0.17 eV under the undistorted crystal. A learned potential (PET-OMat) gave DFT its first guess. It also pushed the atoms around this vacancy to look for other minima, and the lowest that it reached in that way led DFT to a higher form. Five further starting structures for DFT had a new bond or two between the vacancy's anions, or one anion moved into the empty site. One of the first kind gave the lowest form. Its lead over the other forms may include the crystal's own gain. Also relaxed: the same site from a pushed guess, 0.04 eV higher (its largest move is O's 1.84 Å, its shortest new contact is O–O at 1.39 Å and its highest filled level lies about 1.2 eV above the valence band); the same site from a starting structure with an anion in the empty site, 0.34 eV higher (its largest move is O's 2.52 Å, its shortest new contact is O–O at 1.34 Å and its highest filled level lies about 1.1 eV above the valence band); the same site from a starting structure with an anion in the empty site, 0.88 eV higher (its largest move is O's 2.06 Å, its shortest new contact is O–O at 1.25 Å and its highest filled level lies about 0.9 eV above the valence band); the same site from a starting structure with bonded anions, 1.26 eV higher; the same site from the undistorted crystal, 1.69 eV higher.", "The remaining notes are on the crystal's structure and ground state.", "The crystal lies 33 meV per atom above another structure of this formula, a measured one (COD 1540280) in space group C2/c."]}, "run_times": {"this_property": ["The learned potential PET-OMat, relaxations of a supercell with a vacancy (65 atoms, 1 defect position): 3.3 min on 16 vCPUs (AMD EPYC).", "r²SCAN+rVV10 relaxation in a fixed cell, 13 runs (2×2×2 k-mesh): from 40 s (66 atoms, 7 steps) to 4.3 min (65 atoms, spin-polarised, 19 steps) on 16 vCPUs (AMD EPYC), summing to 19 min.", "r²SCAN+rVV10 single point, 19 runs: from 16 s (65 atoms, 2×2×2 k-mesh) to 75 s (65 atoms, 3×3×3 k-mesh, spin-polarised) on 16 vCPUs (AMD EPYC), summing to 12 min.", "r²SCAN+rVV10 single point, 2 runs (11 atoms): 6 s (48 k-points) and 8 s (162 k-points) on 4 vCPUs (AMD EPYC).", "r²SCAN+rVV10 single point, 4 runs (65 atoms, 2×2×2 k-mesh, spin-polarised): 3.6 to 4.8 min each on 16 vCPUs (AMD EPYC), summing to 17 min.", "Together these used 14 vCPU-hours.", "Its runs, timed or not, include those on the perfect crystal, but not any shared ones behind its element's energy."]}}